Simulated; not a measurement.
{"formula": "Pd2ZnAl", "space_group": "P4/mmm", "property": "optical response and colour of a metal", "method": {"name": "r²SCAN", "program": "dft", "known_error": "In our tests on 21 metals, its reflectance near 633 nm missed the measured one by 4 percentage points in the median, but by 19 to 28 in copper, TiN and AuAl₂, and in an earlier test by 38 in VN."}, "notes": ["The spectrum is that of independent particles, without local fields or spin–orbit coupling. The free electrons' damping isn't calculated, but taken as 0.1 eV. The transitions between bands are smeared by 0.1 eV, and their lifetimes, which would smooth peaks and dips, are left out.", "A reflectance is a flat surface's at normal incidence, and the colour is that of its mirror reflection in daylight. They and ε are means over polarisations. The film is free-standing and has that mean ε, and the sunlight is AM1.5G. The sphere is far smaller than the wavelength, and a value for a range is a mean over photon energy.", "The lowest plasmon is taken as the first energy at which ε₁ rises through zero with an ε₂ under 2, or under 5 if that zero is sharp. The strongest peak of energy loss can lie far higher. Over 8 eV ε₁ often grazes zero, so the plasmon can be many eV wide, and another zero could have counted. Its energy hasn't been tested against measurement."], "values": {"unscreened_plasma_energy_of_free_electrons_eV": 7.47, "least_unscreened_plasma_energy_over_polarisations_eV": 7.32, "polarisation_of_plasmon_and_onset": "none, as they are those of the mean ε", "lowest_plasmon_eV": 16.53, "interband_onset_eV": null, "reflectance_percent": {"450 nm": 33, "550 nm": 61, "633 nm": 80, "650 nm": 83}, "permittivity_at_633_nm": {"ε1": -9.2, "ε2": 3.6}, "interband_ε2": {"0.5 eV": 72, "0.75 eV": 17, "1 eV": 7.1, "1.25 eV": 3.9, "1.5 eV": 2.6, "2 eV": 3.0, "3 eV": 5.1, "5 eV": 6.1}, "plasmonic_quality_−ε1/ε2_at_633_nm": 2.5, "colour_CIELAB": {"L*": 83, "a*": 5, "b*": 29, "C*": 30}, "sunlight_absorbed_by_an_opaque_piece_percent": 24, "daylight_through_a_10_nm_film_percent": 59, "width_of_hyperbolic_range_eV": 0.0, "absorption_of_a_small_sphere_in_water_um2_per_um3": {"400 to 700 nm": 39, "700 to 1350 nm": 1.5}, "mean_interband_ε2_from_800_to_2500_nm": 14}, "structure": {"cell": {"a": 3.019, "c": 6.172}, "sites": [["Pd", "2g", 0, 0, 0.2574], ["Zn", "1c", 0.5, 0.5, 0], ["Al", "1d", 0.5, 0.5, 0.5]], "relaxed_in": "r²SCAN", "starting_structure": "a calculated one from the Alexandria database"}, "ground_state": {"method": "r²SCAN", "program": "dft", "energy_above_hull_meV_per_atom": 7, "magnetic_order": "none"}, "notes_on_the_results": {"notes": ["The free electrons' plasma energy is 7.47 eV (7.3 across c and 7.8 along c). The mean ε₁ first rises through zero at 2.84 eV, but with an ε₂ of 5.1 that is too damped to count as a plasmon. The lowest zero that is sharp, or has little loss, is the plasmon at 16.53 eV.", "Up to 8 eV, the mean ε₂ of the transitions between bands has a local peak of 8.1 at 3.9 eV. It is already over 1 at 0.3 eV, the lowest energy that is looked at, so no onset is given. A clear window, in which it stays under 1 just above the plasmon, is looked for only where the plasmon lies under 5 eV.", "At 633 nm, depending on the polarisation, it reflects 78% across c and 85% along c, a contrast of 6 points by the unrounded values.", "Between 0.5 and 5 eV, a small sphere of it in water absorbs with its most prominent peak at 2.40 eV, where its cross-section for each volume is 59 μm² per μm³ and ε is −3.9 + 4.2i for the polarisation that absorbs most. The sphere's plasmon needs ε₁ near −3.5 and a small ε₂.", "From 5.43 eV to 5.87 eV, ε₁ is negative for one polarisation and positive for another, and that is the widest of several such stretches. But to count as hyperbolic it has to be larger in size than ε₂ in both, and no such range is 0.05 eV wide. Within that stretch it comes nearest at 5.65 eV, where ε is 0.34 + 6.3i across c and −0.32 + 5.8i along c."]}, "run_times": {"this_property": ["r²SCAN single point with independent-particle optics (4 atoms, 980 k-points, 245-point k-mesh for the optics, 56 bands, k·p interpolation between the k-points): 34 s on 4 vCPUs (AMD EPYC)."]}}